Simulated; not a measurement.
{"formula": "K3Mg2CoF9", "space_group": "P-3m1", "property": "magnetic ordering temperature, exchange couplings and magnons", "method": {"name": "r²SCAN+U (U = 2.3 eV on Co) fit to collinear orders' energies, with a classical Monte Carlo", "program": "The DFT code and UppASD 6.0.2", "known_error": "On oxides and fluorides with a U it was mostly too low, and came within a quarter of the measured ordering temperature for 7 of 9 in our first test but only 1 of 11 in a second, where it gave 0.1 to 2 times the measured one, and it was far too high for a ferromagnetic iodide."}, "notes": ["These values belong to the calculated collinear order, which may well not be the real one, and another order would have others.", "The couplings are from the energies of collinear orders, with the relaxed crystal held. 6 runs were made, in cells of up to 30 atoms. The k-meshes have 24 to 36 points.", "The model leaves out anisotropy, which can hold a collinear order against a small gain.", "The Curie–Weiss temperature is much rougher than an ordering temperature, and can have the wrong sign where couplings compete.", "A coupling's neighbours are the number of such pairs that an atom of its first site has, on average.", "With the same couplings, quantum spins S would have mean-field and Curie–Weiss temperatures (S + 1)/S times as large as these classical ones.", "With a U the couplings and magnons may still be too strong. Classical spins order too low, which can hide that in the temperature.", "The remaining notes are on the crystal's structure and ground state.", "In our tests on five chlorides and bromides, the gap in r²SCAN with a U was up to 1.5 eV too narrow. We have tested no fluoride, whose gap may be several eV too narrow.", "r²SCAN+U can choose the wrong magnetic order, or give one to a crystal that really has none."], "caution": "Some of these results are doubtful; see the notes after them.", "structure": {"cell": {"a": 5.67, "c": 6.943}, "sites": [["K", "1a", 0, 0, 0], ["K", "2d", "1/3", "2/3", 0.3366], ["Mg", "2d", "1/3", "2/3", 0.8376], ["Co", "1b", 0, 0, 0.5], ["F", "3e", 0.5, 0, 0], ["F", "6i", 0.1695, 0.8305, 0.6699]], "relaxed_in": "r²SCAN+U (U = 2.3 eV on Co)", "starting_structure": "a calculated one from the Alexandria database"}, "values": {"curie_temperature_K": null, "mean_field_temperature_K": null, "curie_weiss_temperature_K": -1.7, "model_keeps_the_order": false, "magnon_bandwidth_meV": null, "mean_spins_with_what_they_induce_μB": {"Co": 3.0}, "chief_couplings": [{"pair": "Co–Co", "distance_Å": 5.67, "neighbours": 6, "J_meV": -0.07}, {"pair": "Co–Co", "distance_Å": 6.94, "neighbours": 2, "J_meV": 0.0}, {"pair": "Co–Co", "distance_Å": 8.96, "neighbours": 12, "J_meV": 0.0}]}, "ground_state": {"method": "r²SCAN+U", "program": "dft", "energy_above_hull_meV_per_atom": 1, "magnetic_order": "ferromagnetic", "kind_of_order_is_decided_in_this_method": false}, "notes_on_the_results": {"notes": ["They are fitted to E = −Σ J e·e over pairs of unit vectors, so a positive J favours parallel spins. There are 3 couplings, out to 9.0 Å, which take in those of longer bonds. They have as many terms as there are energies, so nothing tests the fit. One of the orders lies 0.29 meV per spin below the calculated order.", "All of one atom's couplings add up to: Co −0.44 meV.", "Cooled in UppASD, the model ends in a spiral or canted state, 0.33 meV per spin below this order. In that state the Co–Co pairs at 5.67 Å that are parallel in this order have a mean cosine of −0.50, and the Co–Co pairs at 6.94 Å that are parallel in this order have a mean cosine of −1.00.", "In a classical Monte Carlo (UppASD) the cooled state orders at 0.28 K, against 0.84 K in mean field. Since that state isn't the collinear order that was calculated, neither of its temperatures is given as a value. In one direction its order has next to no stiffness, since its layers or chains are hardly coupled or since couplings cancel, and a lone layer or chain of such spins never quite orders. So the Monte Carlo's figure is only an estimate: the temperature at which the order spreads across the finite sample that was simulated, or across one of its layers. Whether and where the real crystal orders would depend on its anisotropy and on quantum fluctuations, which are left out.", "The remaining notes are on the crystal's structure and ground state.", "The magnetic order is undecided, since the lowest states are too close to rank with confidence."]}, "run_times": {"this_property": ["r²SCAN+U single point, 4 runs (30 atoms, spin-polarised): from 21 s (24 k-points) to 35 s (36 k-points) on 16 vCPUs (Intel Xeon), summing to 1.8 min.", "r²SCAN+U single point, 2 runs (30 atoms, 36 k-points, spin-polarised): 31 to 37 s each on 4 vCPUs (Intel Xeon).", "UppASD, classical Heisenberg Monte Carlo temperature scan with the model's ground state (1 spin and 10 couplings per cell, supercells of some thousands of spins): 45 s on 16 vCPUs (AMD EPYC).", "Together these used 46 vCPU-minutes."]}}